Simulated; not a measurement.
{"formula": "CaB12H12", "space_group": "C2/c", "property": "dielectric response", "method": {"name": "r²SCAN perturbation theory, at 0 K", "program": "dft", "known_error": "In our tests against measurements, in r²SCAN, electronic permittivities of main-group and closed-shell compounds were typically 4% too high (65 crystals), and static ones under 20 were 4% off (85, mostly measured at room temperature)."}, "notes": ["Harmonic stretches of bonds to H lie several per cent above the real ones.", "The indices and the reflectance, at normal incidence, hold well below the gap and above the vibrations, and the polarisability is by Clausius and Mossotti's relation. A single permittivity is a mean over directions, and the single index and the reflectance follow from the mean electronic permittivity. The principal indices are listed lowest first, and the birefringence is their spread.", "Tensors have x along a and y in the plane of a and b, and a Born tensor is that of the atom at its site's listed position, with a row for each direction of the field. An element's sites are numbered in the structure's order.", "The listed frequencies are harmonic, at Γ and transverse, with each degenerate set given once. Stability away from Γ wasn't calculated.", "The remaining notes are on the crystal's structure and ground state.", "The gap in r²SCAN is typically 20 to 30% too narrow, by our tests."], "caution": "Some of these results are doubtful; see the notes after them.", "values": {"static_permittivity": 5.62, "electronic_permittivity": 3.08, "ionic_permittivity": 2.54, "refractive_index": 1.75, "principal_refractive_indices": [1.738, 1.76, 1.767], "birefringence": 0.029, "reflectance_below_the_gap": 0.075, "electronic_polarisability_Å3_per_formula_unit": 22.6, "static_permittivity_tensor": [[6.4, 0, 1.92], [0, 4.5, 0], [1.92, 0, 5.96]], "electronic_permittivity_tensor": [[3.12, 0, 0], [0, 3.1, 0], [0, 0, 3.02]], "born_charges_e": [{"site": "Ca", "mean": 2.59, "tensor": [[2.84, 0, -0.02], [0, 2.83, 0], [0.09, 0, 2.11]]}, {"site": "B1", "mean": 0.21, "tensor": [[-0.06, -0.01, -0.05], [-0.01, -0.04, -0.02], [-0.18, 0.01, 0.74]]}, {"site": "B2", "mean": 0.05, "tensor": [[-0.04, -0.06, -0.02], [-0.21, 0.23, 0.29], [-0.04, 0.13, -0.05]]}, {"site": "B3", "mean": -0.01, "tensor": [[-0.09, 0.18, -0.14], [0.04, 0.11, -0.12], [-0.05, -0.11, -0.04]]}, {"site": "B4", "mean": 0.02, "tensor": [[0.04, -0.07, 0.1], [-0.12, -0.01, -0.11], [0.12, -0.11, 0.03]]}, {"site": "B5", "mean": 0.03, "tensor": [[0.09, 0.15, 0.28], [0.1, 0.04, 0.17], [0.15, 0.12, -0.03]]}, {"site": "B6", "mean": 0.01, "tensor": [[0.27, -0.08, -0.22], [0.1, -0.15, -0.07], [-0.08, -0.02, -0.08]]}, {"site": "H1", "mean": -0.4, "tensor": [[-0.12, 0.01, 0.03], [0.01, -0.11, 0.02], [0.03, 0, -0.98]]}, {"site": "H2", "mean": -0.28, "tensor": [[-0.12, -0.05, 0.04], [-0.12, -0.61, 0.13], [0.04, 0.09, -0.11]]}, {"site": "H3", "mean": -0.22, "tensor": [[-0.23, -0.19, 0.07], [-0.11, -0.29, 0.09], [0.04, 0.1, -0.12]]}, {"site": "H4", "mean": -0.26, "tensor": [[-0.52, -0.11, 0.12], [-0.17, -0.15, 0.02], [0.09, 0, -0.11]]}, {"site": "H5", "mean": -0.27, "tensor": [[-0.42, -0.23, -0.11], [-0.21, -0.25, -0.09], [-0.05, -0.06, -0.12]]}, {"site": "H6", "mean": -0.19, "tensor": [[-0.21, 0.09, -0.1], [0.12, -0.18, 0.1], [-0.11, 0.08, -0.18]]}], "infrared_active_frequencies_cm-1": [71, 101, 165, 167, 194, 195, 542, 551, 551, 562, 562, 587, 589, 600, 602, 607, 681, 687, 696, 697, 716, 724, 741, 748, 751, 760, 765, 771, 774, 777, 777, 782, 804, 815, 824, 842, 866, 868, 880, 897, 912, 926, 929, 929, 939, 944, 944, 951, 958, 962, 973, 989, 995, 1034, 1038, 1062, 1074, 1084, 1103, 1135, 2526, 2533, 2537, 2548, 2555, 2565, 2577, 2587, 2591, 2610, 2645, 2648], "permittivity_that_each_adds": [0.8, 0.82, 0.03, 0.0, 0.43, 0.37, 0.0, 0.0, 0.0, 0.0, 0.0, 0.0, 0.0, 0.0, 0.0, 0.0, 0.0, 0.0, 0.0, 0.0, 0.0, 0.0, 0.0, 0.0, 0.0, 0.0, 0.0, 0.0, 0.0, 0.0, 0.0, 0.0, 0.0, 0.0, 0.0, 0.0, 0.0, 0.0, 0.0, 0.0, 0.0, 0.0, 0.0, 0.0, 0.0, 0.0, 0.0, 0.0, 0.0, 0.0, 0.0, 0.0, 0.0, 0.0, 0.0, 0.0, 0.0, 0.0, 0.01, 0.0, 0.0, 0.01, 0.01, 0.0, 0.01, 0.0, 0.02, 0.01, 0.0, 0.0, 0.0, 0.0], "other_optical_frequencies_cm-1": [50, 56, 79, 88, 120, 181, 186, 193, 200, 544, 547, 550, 557, 563, 588, 589, 595, 600, 605, 677, 683, 692, 696, 718, 725, 748, 757, 757, 764, 765, 771, 775, 777, 778, 783, 806, 817, 827, 844, 867, 867, 880, 897, 908, 920, 928, 932, 944, 944, 945, 948, 958, 962, 972, 992, 994, 1036, 1038, 1067, 1089, 1090, 1105, 1143, 2526, 2532, 2535, 2547, 2555, 2559, 2574, 2578, 2592, 2604, 2646, 2647], "highest_polar_longitudinal_frequency_cm-1": 2650}, "structure": {"cell": {"a": 6.922, "b": 12.485, "c": 10.693, "beta": 89.4}, "sites": [["Ca", "4e", 0, 0.1703, 0.25], ["B", "8f", 0.0371, 0.163, 0.5934], ["B", "8f", 0.083, 0.0486, 0.6868], ["B", "8f", 0.0837, 0.2783, 0.6863], ["B", "8f", 0.1586, 0.0917, 0.8378], ["B", "8f", 0.1558, 0.2336, 0.8361], ["B", "8f", 0.2307, 0.1629, 0.7005], ["H", "8f", 0.0679, 0.1628, 0.4833], ["H", "8f", 0.148, 0.0309, 0.1388], ["H", "8f", 0.1448, 0.3599, 0.6427], ["H", "8f", 0.1055, 0.3378, 0.3375], ["H", "8f", 0.2347, 0.2155, 0.1012], ["H", "8f", 0.2297, 0.4575, 0.1013]], "relaxed_in": "r²SCAN", "starting_structure": "a measured one from the Crystallography Open Database"}, "ground_state": {"method": "r²SCAN", "program": "dft", "energy_above_hull_meV_per_atom": 0, "magnetic_order": "none"}, "notes_on_the_results": {"notes": ["Of the 2.54 that the ions add to the mean permittivity, 0.82 comes from the vibration at 101 cm⁻¹ (kinetic energy 54% Ca and 38% B), 0.80 from that at 71 cm⁻¹ (62% B, 22% Ca and 16% H) and 0.43 from that at 194 cm⁻¹ (76% Ca and 21% B). The polar vibrations' mean frequency, weighted by what each adds and taken over inverse squares, is 98 cm⁻¹.", "The lowest optical vibration's kinetic energy is 64% B, 19% Ca and 17% H, and the highest one's 91% H.", "The lowest vibration at Γ, at 50 cm⁻¹, is too near zero to tell whether the crystal would distort.", "The structure's symmetry forbids piezoelectricity."]}, "run_times": {"this_property": ["r²SCAN DFPT Γ-point phonons, permittivity and Born charges with their ground state (50 atoms, 24 k-points, further k-points of its own for the field's response): 67 s on 16 vCPUs (Intel Xeon)."]}}